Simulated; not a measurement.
{"formula": "RbMnNpO6", "space_group": "P312", "property": "relaxed structure and formation energy", "method": {"name": "r²SCAN+U (U = 1.7 eV on Mn and 1 eV on Np)", "program": "dft", "known_error": "On 18 oxides and halides of Np and Pu in our tests, each left out of the fit of its elements' energies, it missed measured formation enthalpies by 0.04 eV per atom on average, but, partly against estimated enthalpies, it put some halides 0.05 to 0.27 too low."}, "notes": ["A learned potential took the relaxation's first steps, and DFT finished it. No distortion of lower symmetry was looked for, except any that an order of spins or orbitals brings, so the crystal may be unstable against one.", "The values with spin–orbit coupling rest on a further run, with no atom moved and the spins started along c. All the others leave it out.", "The hull is built from a list of measured and predicted phases of these elements, in the same method. Most of those were relaxed by a learned potential and then loosely by DFT, which in a few left the potential's cell as it was.", "The energies of the metals with a U, and of O₂, F₂ and Cl₂, each have a shift that is fitted to measured formation enthalpies.", "The formation energy is relative to bcc Rb, Mn's fitted energy, Np's fitted energy and O₂'s fitted energy.", "Our list of phases has no other structure of this formula, so none was compared.", "Neptunium has no stable isotope, so this crystal is radioactive.", "The formation energy isn't corrected for spin–orbit coupling.", "In our tests on oxides, the gap in r²SCAN with a U missed measured ones by 0.5 eV on average, and was about as often too wide as too narrow.", "With spin–orbit coupling a gap in r²SCAN+U is usually too narrow, so it needn't be nearer the real one than the gap without.", "r²SCAN+U can choose the wrong magnetic order, or give one to a crystal that really has none."], "caution": "Some of these results are doubtful; see the notes after them.", "values": {"formation_energy_eV_per_atom": -2.199, "energy_above_hull_meV_per_atom": 125, "band_gap_eV": 1.3, "gap_is_direct": true, "least_direct_gap_eV": 1.3, "density_g_per_cm3": 5.23, "volume_Å3_per_atom": 16.71, "magnetic_order": "ferromagnetic", "kind_of_order_is_decided_in_this_method": false, "net_moment_μB_per_formula_unit": 3.0, "band_gap_with_spin_orbit_eV": 0.95, "dimensions_of_bonding": 3, "is_polar": false, "nearest_neighbours_Å": {"Mn–O": 1.9, "Np–O": 2.01, "Rb–O": 2.88}, "neighbours": {"Rb": "6 O at 2.88 Å", "Mn": "6 O at 1.90 Å [MnO₆ octahedron, angles 81 to 95°]", "Np": "6 O at 2.01 Å [NpO₆ octahedron, angles 76 to 96°]", "O": "1 Mn at 1.90 Å, 1 Np at 2.01 Å and 1 Rb at 2.88 Å"}, "shortest_distances_of_other_pairs_Å": {"Mn–Np": 3.03}, "lowest_mixture_of_other_formulas": [{"formula": "Rb2Np2O7", "space_group": "Imma", "share_of_atoms": 0.611, "formation_energy_eV_per_atom": -2.801, "structure_is_by_analogy": true}, {"formula": "MnO2", "space_group": "P4_2/mnm", "share_of_atoms": 0.333, "formation_energy_eV_per_atom": -1.836, "structure_is_from": "the Materials Project"}, {"formula": "O2", "share_of_atoms": 0.056}], "energy_above_that_mixture_meV_per_atom": 125}, "structure": {"cell": {"a": 5.249, "c": 6.304}, "sites": [["Rb", "1a", 0, 0, 0], ["Mn", "1d", "1/3", "2/3", 0.5], ["Np", "1f", "2/3", "1/3", 0.5], ["O", "6l", 0.0151, 0.385, 0.6678]], "relaxed_in": "r²SCAN+U (U = 1.7 eV on Mn and 1 eV on Np)", "before_relaxation": {"source": "a calculated one from the Alexandria database", "space_group": "P312", "cell": {"a": 5.328, "c": 6.367}, "sites": [["Rb", "1a", 0, 0, 0], ["Mn", "1d", "1/3", "2/3", 0.5], ["Np", "1f", "2/3", "1/3", 0.5], ["O", "6l", 0.012, 0.3868, 0.6695]]}}, "notes_on_the_results": {"notes": ["The lowest orders that were compared lie within 1 meV per magnetic atom of each other, so in this method the crystal would order only below about 10 K, if at all, unless other pairs of spins couple more strongly.", "Through its 6 O, Mn shares edges with 3 Np. Through its 6 O, Np shares edges with 3 Mn. That count leaves out Rb.", "The magnetic order is undecided, since the lowest states are too close to rank with confidence.", "Occupations of the d and f shells' natural orbitals, out of 1 for each spin, with U = 1.7 eV on Mn and 1 eV on Np: Mn, majority 0.99 × 2, 0.98, 0.49 × 2 and minority 0.32 × 2, 0.15 × 2, 0.12; Np, majority 0.41 × 3, 0.21, 0.19 × 2, 0.06 and minority 0.41, 0.36 × 2, 0.19, 0.17 × 2, 0.05.", "The band gap is direct, at a point near k = (0, 0, 0.43). Both edges of the gap belong to the majority spin. Here k is in the reciprocal axes of the conventional cell."]}, "run_times": {"relaxation_and_ground_state": ["The learned potential PET-OMat, first guess at the structure, which DFT may not use (9 atoms): 7 s on 4 vCPUs (Intel Xeon).", "r²SCAN+U single point, 9 runs: from 14 s (9 atoms, 81 k-points, light settings) to 58 s (9 atoms, 294 k-points, spin-polarised) on 4 vCPUs (Intel Xeon), summing to 5.3 min.", "r²SCAN+U single point, 2 runs (spin-polarised): 16 s (9 atoms, 81 k-points) and 18 s (18 atoms, 147 k-points) on 16 vCPUs (Intel Xeon).", "r²SCAN+U relaxation (9 atoms, 81 k-points, spin-polarised, 5 steps): 82 s on 4 vCPUs (Intel Xeon).", "r²SCAN+U single point with band energies (9 atoms, 294 k-points, bands at 68 k-points, spin-polarised): 12 s on 16 vCPUs (AMD EPYC).", "r²SCAN+U single point with band energies, 3 runs (9 atoms, spin-polarised): from 28 s (4×4×4 k-mesh, bands at 13 k-points) to 57 s (294 k-points, bands at 6 k-points) on 4 vCPUs (Intel Xeon), summing to 2.3 min.", "r²SCAN+U+SOC single point with band energies (9 atoms, 4×4×4 k-mesh, bands at 13 k-points): 3.1 min on 4 vCPUs (Intel Xeon).", "r²SCAN+U+SOC single point with band energies (9 atoms, 4×4×4 k-mesh, with a search for the band edges over many further k-points): 1.7 min on 16 vCPUs (Intel Xeon).", "Together these used 89 vCPU-minutes."]}}